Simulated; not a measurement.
{"formula": "NaSbS2", "space_group": "C2/c", "property": "surface energy and band edges", "of": {"face": "(1 1 0)", "termination": "Na, with S at 0.29 Å beneath it as cut"}, "method": {"name": "r²SCAN on a slab, with HSE06 for the band edges that are marked so", "program": "dft", "known_error": "In our tests on ten faces, ionisation energies were on average 0.4 eV off in HSE06 and 0.8 in r²SCAN, and up to 1.1 and 1.7 too low (MgO), and seven faces' affinities 0.3 and 0.4 eV off on average, and up to 0.9 and 1.2; the surface energy is untested."}, "notes": ["The cut breaks 10.8 Na–S (2.92 to 2.93 Å) bonds per nm², for the two new faces together.", "The slab is bare and stoichiometric. A learned potential (PET-OMat) chose its cut and starting positions, from which r²SCAN relaxed it, with its middle held. A reconstruction may have been missed.", "The values leave out spin–orbit coupling.", "The remaining notes are on the crystal's structure and ground state.", "The gap in r²SCAN is typically 20 to 30% too narrow, by our tests."], "caution": "Some of these results are doubtful; see the notes after them.", "structure": {"cell": {"a": 8.285, "b": 8.328, "c": 6.863, "beta": 124.58}, "sites": [["Na", "4e", 0, 0.1343, 0.25], ["Sb", "4e", 0, 0.6015, 0.25], ["S", "8f", 0.2213, 0.4114, 0.2407]], "relaxed_in": "r²SCAN", "starting_structure": "a measured one from the Crystallography Open Database", "slab": {"atoms": 32, "thickness_A": 21.1, "surface_cell": {"a": 5.87, "b": 6.86, "gamma": 113.6}}}, "values": {"surface_energy_J_per_m2": 0.23, "ionisation_energy_eV": 4.17, "electron_affinity_eV": 2.97, "ionisation_energy_hse06_eV": 4.39, "electron_affinity_hse06_eV": 2.82, "gap_at_face_eV": 1.2, "tensile_surface_stress_averaged_over_directions_N_per_m": 0.2, "outer_atoms_move_out_from_slab_middle_A": {"Na": -0.29}}, "ground_state": {"method": "r²SCAN", "program": "dft", "energy_above_hull_meV_per_atom": 0, "magnetic_order": "none"}, "notes_on_the_results": {"notes": ["The final run, on a finer mesh than the relaxation's, leaves forces of up to 0.12 eV/Å, so the moves are rough.", "The remaining notes are on the crystal's structure and ground state.", "The crystal's relaxation began in space group P-1 with 8 atoms in the primitive cell, and ended within 0.03 Å of the higher symmetry of space group C2/c."]}, "run_times": {"this_property": ["The learned potential PET-OMat, first guess at the structure, which DFT may not use (8 atoms): 13 s on 4 vCPUs (AMD EPYC).", "The learned potential PET-OMat, screening and relaxations of candidate slabs, 3 runs (at most 128 atoms): from 35 s (1 face) to 2.3 min (13 faces) on 16 vCPUs, summing to 4.0 min.", "r²SCAN relaxation in a fixed cell (24 atoms, 9 k-points, cell with vacuum, 4 steps): 3 s on one H100 GPU.", "r²SCAN relaxation in a fixed cell (24 atoms, 9 k-points, cell with vacuum, 6 steps): 15 s on 16 vCPUs (Intel Xeon).", "r²SCAN single point, 2 runs (24 atoms, cell with vacuum): 8 s (16 k-points) and 17 s (12 k-points) on 16 vCPUs.", "r²SCAN single point, 3 runs (8 atoms): from 5 s (54 k-points) to 8 s (80 k-points) on 4 vCPUs, summing to 20 s.", "r²SCAN relaxation in a fixed cell, 4 runs (9 k-points, cell with vacuum): from 9 s (24 atoms, 4 steps) to 21 s (40 atoms, 4 steps) on 16 vCPUs (AMD EPYC), summing to 64 s.", "r²SCAN single point, 3 runs (cell with vacuum): from 12 s (32 atoms, 12 k-points) to 35 s (32 atoms, 16 k-points) on 16 vCPUs, summing to 59 s.", "r²SCAN single point, 4 runs (24 atoms, cell with vacuum): from 13 s (6 k-points) to 18 s (9 k-points) on 4 vCPUs (AMD EPYC), summing to 59 s.", "r²SCAN single point with band energies, 3 runs (cell with vacuum): from 30 s (32 atoms, 12 k-points, bands at 29 k-points) to 38 s (32 atoms, 16 k-points, bands at 38 k-points) on 16 vCPUs (AMD EPYC), summing to 1.7 min.", "r²SCAN single point with band energies, 2 runs (8 atoms, bands at 1 k-point): 6 s (45 k-points) and 10 s (100 k-points) on 4 vCPUs (AMD EPYC).", "HSE06 single point with band energies (8 atoms, 100 k-points, bands at 2 k-points): 18 s on 16 vCPUs (AMD EPYC).", "HSE06 single point, 3 runs (24 atoms, cell with vacuum): from 26 s (4 k-points) to 34 s (9 k-points) on 16 vCPUs (AMD EPYC), summing to 92 s.", "Together these used 2.9 vCPU-hours and 3 s of an H100.", "These runs were for 3 cuts of its faces together."]}}